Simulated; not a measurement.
{"formula": "Li3Ni2CoO6", "space_group": "C2/m", "property": "orbital make-up of the electronic states", "method": {"name": "r²SCAN+U (U = 2.4 eV on Ni and 2.3 eV on Co), with Löwdin's projections of the states", "program": "our DFT code", "known_error": "In our tests on eleven compounds of Cr to Ni, VASP's U, which acts on other orbitals than our DFT code's, gave the d states 1 to 9 points more of the valence edge, in one made the lowest empty state another band's, and moved the d states' centre up by up to 0.4 eV and the anion's p down by up to 0.6 in the five where those were compared, while another choice of orbitals often changes a share by 10 to 60% of itself."}, "notes": ["Our DFT code projects the states on free atoms' orbitals, made orthogonal by Löwdin's method, and our own script averages over energy, so counts and shares are approximate.", "A shell's centre is the mean energy of the middle 80% of its filled states, over all its element's atoms, and its marks are the means around their 10% and 90% points. Its count includes its share of the bonds, so a formally empty shell has one too.", "What a shell has below the lowest energy that is counted, as in the 2s bands of N, O and F, is left out, so its count can be short.", "Energies are from the valence-band top, and states are counted down to −12 eV. A shell may have gaps between its marks, so its centre is a mean and needn't be a level. Weight in a distant band can pull a mark far out, and the centre too.", "The U lowers the filled states of the shell that it acts on and raises the empty ones, so these figures depend on its size.", "The shares of the highest filled and the lowest empty state are means over any states that are degenerate with them. Those within 0.3 eV can differ, since a flatter band nearby can outweigh that state.", "The rest of the states lies in shells that aren't named, such as most elements' outer s, or in no orbital, as between the atoms. Most metals' empty p shells aren't projected on, so their neighbours' counts and shares take in part of that weight.", "The remaining notes are on the crystal's structure and ground state.", "In our tests on oxides, the gap in r²SCAN with a U missed measured ones by 0.5 eV on average, and was about as often too wide as too narrow.", "r²SCAN+U can choose the wrong magnetic order, or give one to a crystal that really has none."], "caution": "The crystal's structure or ground state is in some doubt; see the notes after the results.", "structure": {"cell": {"a": 12.913, "b": 2.787, "c": 5.667, "beta": 103.15}, "sites": [["Li", "2a", 0, 0, 0], ["Li", "4i", 0.3411, 0, 0.6745], ["Ni", "4i", 0.3368, 0, 0.1644], ["Co", "2c", 0, 0, 0.5], ["O", "4i", 0.1536, 0, 0.6019], ["O", "4i", 0.1693, 0, 0.066], ["O", "4i", 0.4986, 0, 0.7296]], "relaxed_in": "r²SCAN+U (U = 2.4 eV on Ni and 2.3 eV on Co)", "starting_structure": "a calculated one from the Materials Project"}, "values": {"filled_shells": {"Ni 3d": {"electrons_per_atom": 8.1, "centre_eV": -3.76, "lower_mark_eV": -6.1, "upper_mark_eV": -1.7}, "Co 3d": {"electrons_per_atom": 7.2, "centre_eV": -2.32, "lower_mark_eV": -5.3, "upper_mark_eV": -0.7}, "O 2p": {"electrons_per_atom": 5.1, "centre_eV": -3.56, "lower_mark_eV": -6.1, "upper_mark_eV": -1.1}}, "shares_within_0.3_eV_of_the_valence_band_top_percent": {"O 2p": 63, "Ni 3d": 18, "Co 3d": 17, "the rest": 2}, "shares_within_0.3_eV_of_the_conduction_band_bottom_percent": {"O 2p": 50, "Ni 3d": 42, "Co 3d": 2, "the rest": 5}, "shares_of_the_highest_filled_state_percent": {"O 2p": 65, "Ni 3d": 17, "Co 3d": 16, "the rest": 2}, "shares_of_the_lowest_empty_state_percent": {"O 2p": 49, "Ni 3d": 44, "Co 3d": 1, "the rest": 6}}, "ground_state": {"method": "r²SCAN+U", "program": "our DFT code", "energy_above_hull_meV_per_atom": 14, "magnetic_order": "antiferromagnetic"}, "notes_on_the_results": {"notes": ["The remaining notes are on the crystal's structure and ground state.", "The electrons with a U may settle in several states, and this is the lowest that a search found in this cell."]}, "run_times": {"this_property": ["Our DFT code, r²SCAN+U single point with density of states (24 atoms, 198 k-points, 1,000-point k-mesh for the density of states, spin-polarised): 3.5 min on 16 vCPUs (Intel Xeon)."]}}